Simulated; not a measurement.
{"formula": "KGa(SeO3)2", "space_group": "Pnma", "property": "lattice thermal conductivity", "of": {"temperature_K": 300}, "method": {"name": "the phonons' Boltzmann equation with three-phonon, four-phonon and isotope scattering, and wave-like tunnelling between branches, on forces from r²SCAN", "program": "The DFT code, phono3py 4.13 and FourPhonon 1.3, with our own scripts for the force constants", "known_error": "In our test of r²SCAN near 300 K on 44 crystals that are bonded in three dimensions, it lay typically 13% above single crystals' measured values and 50% above polycrystals', and one in ten was off by a factor of 2."}, "notes": ["The conductivity is a mean over directions, for the perfect lattice as it is at 0 K, whether or not that survives to this temperature.", "The force constants were fitted to the forces in 36 randomly displaced supercells, with Born charges found by perturbation theory with r²SCAN.", "The strongest bonds set the cubic forces' share, which says little of a loosely held atom.", "The carriers' medians are weighted by the heat that each mode carries, and that of the free path needn't be the product of the other two. These medians follow whichever modes still carry the heat, so more scattering can raise them.", "The carriers' speed along a direction is only its part that way, and the figures that name no direction are of the mean.", "Branches are counted from the lowest at each wavevector.", "The phonons' mesh has 105 wavevectors, and a listed mode's share of the heat is that of all its equivalent wavevectors together. The modes nearest Γ also stand for the longer waves that the mesh misses, so their shares, and those of the lowest frequencies, depend on the mesh. The four-phonon rates are sampled at random, so the lifetime and share of a mode that is scattered mostly that way can be far off.", "Tunnelling between branches is in the conductivity, and is left out of the shares of the heat and of the medians.", "An element's sites are numbered in the order in which the structure lists them.", "Wavevectors q are in the reciprocal axes of the conventional cell.", "The remaining notes are on the crystal's structure and ground state.", "The gap in r²SCAN is typically 20 to 30% too narrow, by our tests."], "structure": {"cell": {"a": 14.98, "b": 5.343, "c": 7.339}, "sites": [["K", "4c", 0.1111, 0.25, 0.0708], ["Ga", "4c", 0.3722, 0.25, 0.1909], ["Se", "4c", 0.0231, 0.25, 0.6155], ["Se", "4c", 0.2253, 0.25, 0.494], ["O", "4c", 0.3371, 0.25, 0.4488], ["O", "4c", 0.4113, 0.25, 0.93], ["O", "8d", 0.0333, 0.003, 0.7608], ["O", "8d", 0.2208, 0.005, 0.6432]], "relaxed_in": "r²SCAN", "starting_structure": "a measured one from the Crystallography Open Database"}, "values": {"conductivity_W_per_m_K": 2.0, "conductivity_by_axis_W_per_m_K": {"a": 1.4, "b": 3.4, "c": 1.1}, "isotopically_pure_conductivity_W_per_m_K": 2.0, "conductivity_in_100_nm_grains_W_per_m_K": 1.7, "conductivity_by_axis_within_one_100_nm_grain_W_per_m_K": {"a": 1.2, "b": 3.0, "c": 0.92}, "frequency_below_which_heat_is_carried_in_100_nm_grains_cm-1": {"50%": 64, "90%": 172}, "percent_of_heat_by_the_lowest_three_branches_in_100_nm_grains": 44, "lattice_thermal_diffusivity_mm2_per_s": 0.91, "isochoric_heat_capacity_MJ_per_m3_K": 2.17, "heat_carriers": {"median_free_path_nm": 11, "median_speed_km_per_s": 2.4, "median_lifetime_ps": 5.1, "percent_of_heat_capacity_that_carries_half_the_heat": 1.3}, "heat_carriers_along_the_best_direction": {"median_speed_km_per_s": 2.1, "median_lifetime_ps": 3.8, "percent_of_heat_capacity_that_carries_half_the_heat": 1.2}, "heat_carriers_along_the_worst_direction": {"median_speed_km_per_s": 1.6, "median_lifetime_ps": 9.0, "percent_of_heat_capacity_that_carries_half_the_heat": 0.19}, "frequency_below_which_heat_is_carried_cm-1": {"50%": 59, "90%": 158}, "percent_of_heat_by_frequency_cm-1": {"0 to 25": 10, "25 to 50": 27, "50 to 75": 28, "75 to 100": 16, "100 to 125": 4, "125 to 150": 5, "150 to 175": 3, "175 to 200": 1, "200 to 225": 1, "225 to 250": 1, "over 250": 4}, "percent_of_heat_by_branch": {"1": 21, "2": 16, "3": 13, "4": 5, "5": 8, "6": 5, "7 to 120": 32}, "modes_that_carry_the_most_heat": [{"branch": 3, "at": "q = (0, 0, 1/5)", "equivalent_wavevectors": 2, "frequency_cm-1": 31, "speed_km_per_s": 3.0, "lifetime_ps": 21, "percent_of_heat": 3.5}, {"branch": 5, "at": "q = (1/3, 1/7, 0)", "equivalent_wavevectors": 4, "frequency_cm-1": 65, "speed_km_per_s": 4.4, "lifetime_ps": 5.8, "percent_of_heat": 3.3}, {"branch": 1, "at": "q = (1/3, 1/7, 0)", "equivalent_wavevectors": 4, "frequency_cm-1": 32, "speed_km_per_s": 2.9, "lifetime_ps": 13, "percent_of_heat": 3.2}, {"branch": 1, "at": "q = (0, 1/7, 0)", "equivalent_wavevectors": 2, "frequency_cm-1": 24, "speed_km_per_s": 3.0, "lifetime_ps": 19, "percent_of_heat": 3.0}, {"branch": 3, "at": "q = (0, 1/7, 0)", "equivalent_wavevectors": 2, "frequency_cm-1": 56, "speed_km_per_s": 5.0, "lifetime_ps": 6.6, "percent_of_heat": 3.0}, {"branch": 1, "at": "q = (1/3, 1/7, 1/5)", "equivalent_wavevectors": 8, "frequency_cm-1": 32, "speed_km_per_s": 2.5, "lifetime_ps": 8.9, "percent_of_heat": 2.9}, {"branch": 2, "at": "q = (1/3, 1/7, 0)", "equivalent_wavevectors": 4, "frequency_cm-1": 34, "speed_km_per_s": 2.9, "lifetime_ps": 8.8, "percent_of_heat": 2.2}, {"branch": 2, "at": "q = (0, 1/7, 0)", "equivalent_wavevectors": 2, "frequency_cm-1": 26, "speed_km_per_s": 2.9, "lifetime_ps": 15, "percent_of_heat": 2.2}], "heat_capacity_weighted_anharmonic_linewidth_percent_of_frequency": 3.3, "cubic_forces_at_classical_thermal_displacements_percent_of_harmonic": 16, "four_phonon_percent_of_heat_carrying_phonons_scattering": 21, "tunnelling_percent_of_conductivity": 23}, "ground_state": {"method": "r²SCAN", "program": "dft", "energy_above_hull_meV_per_atom": 0, "magnetic_order": "none"}, "notes_on_the_results": {"notes": ["The conductivity would be 29% higher without four-phonon scattering, and 2% lower in the relaxation-time approximation.", "Our own correction for the longest sound waves, which phono3py's mesh samples poorly, gives 12% of the conductivity.", "The grains' walls are taken to scatter every phonon. The conductivity in grains includes 0.46 W/(m K) of tunnelling, which was calculated again with the walls' scattering added to the modes' widths. The values by axis within one grain include tunnelling.", "Tunnelling isn't calculated again for the mean values without four-phonon scattering and with one isotope of each element, but is held at 0.46 W/(m K).", "By the fitted force constants, the lowest optical mode at Γ is 46 cm⁻¹, moving the atoms mostly along b, with 57% of its kinetic energy on O (47% on O4), 24% on Se (16% on Se2) and 16% on Ga; and the lowest mode of the waves that double the cell, at q = (1/2, 0, 0), is 30 cm⁻¹, with 44% of its kinetic energy on Se (26% on Se2 and 18% on Se1), 27% on O (11% on O4) and 20% on Ga. Under 40 cm⁻¹ the fit can be off by tens of cm⁻¹, and can hide a weak instability. A mode can be low because its atoms are heavy, so these shares needn't show which atom is held most loosely.", "A separate calculation of its harmonic spectrum, by frozen waves, found no imaginary mode at its own wavevectors."]}, "run_times": {"this_property": ["Drawing of randomly displaced supercells: 3 s on 4 vCPUs (Intel Xeon).", "r²SCAN single point, 40 runs: from 7 s (120 atoms, 2 k-points) to 75 s (200 atoms, 4 k-points) on 16 vCPUs, summing to 19 min.", "r²SCAN DFPT permittivity and Born charges with their ground state (40 atoms, 24 k-points, further k-points of its own for the field's response): 29 s on 16 vCPUs (AMD EPYC).", "phono3py and FourPhonon, phonon Boltzmann transport with three-phonon scattering and randomly sampled four-phonon processes, after a fit of force constants to given forces (40 atoms, 105 three-phonon q-points): 6.1 min on 16 vCPUs (AMD EPYC).", "Together these used 6.8 vCPU-hours."]}}